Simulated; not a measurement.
{"formula": "CaScPd2Ga2", "space_group": "P-3m1", "property": "plasma frequency and Fermi velocity", "method": {"name": "r²SCAN", "program": "The DFT code and BoltzTraP2 26.3.1", "known_error": "In our tests on 28 metals, its plasma frequencies missed the measured ones by 13% in the median and were mostly too high, most of all in the magnets Fe and FeSn, at 1.7 and 2.6 times the measured."}, "notes": ["BoltzTraP2 interpolated the bands from 523 irreducible k-points. The sums over the Fermi surface are at 300 K, without spin–orbit coupling. The plasma frequency is Drude's, unscreened. All electrons are taken to have one mean free path λ, which isn't calculated. Correlations that make electrons heavier are left out."], "values": {"plasma_frequency_eV": 4.8, "rms_fermi_velocity_1e5_m_per_s": 5.43, "resistivity_times_mean_free_path_1e-16_ohm_m2": 12.2, "lowest_plasma_frequency_eV": 3.77, "highest_plasma_frequency_eV": 5.24, "resistivity_times_mean_free_path_along_best_axis_1e-16_ohm_m2": 10.6, "resistivity_times_mean_free_path_along_worst_axis_1e-16_ohm_m2": 17.8}, "structure": {"cell": {"a": 4.397, "c": 6.985}, "sites": [["Ca", "1a", 0, 0, 0], ["Sc", "1b", 0, 0, 0.5], ["Pd", "2d", "1/3", "2/3", 0.301], ["Ga", "2d", "1/3", "2/3", 0.7077]], "relaxed_in": "r²SCAN", "starting_structure": "a calculated one from the Alexandria database"}, "ground_state": {"method": "r²SCAN", "program": "dft", "energy_above_hull_meV_per_atom": 14, "magnetic_order": "none"}, "notes_on_the_results": {"notes": ["The plasma frequency is 5.24 eV in the ab plane and 3.77 along c, with a root mean square of 4.80. On their own k-mesh, these sums have 0.58 states per eV and atom at the Fermi level.", "The resistivity times λ is 10.6 × 10⁻¹⁶ Ω m² in the ab plane and 17.8 along c, with a harmonic mean of 12.2."]}, "run_times": {"this_property": ["r²SCAN single point with band energies, 2 runs (6 atoms, 450 k-points): 15 s (bands at 82 k-points) and 23 s (bands at 238 k-points) on 4 vCPUs (AMD EPYC).", "r²SCAN single point with band energies, 3 runs (6 atoms, 450 k-points): from 10 s to 12 s (both of those: bands at 320 k-points) on 16 vCPUs (AMD EPYC), summing to 32 s.", "BoltzTraP2, band interpolation and Boltzmann transport, 3 runs (6 atoms, 6 bands): from 7 s (82 irreducible k-points) to 7 s (523 irreducible k-points) on 4 vCPUs (AMD EPYC), summing to 21 s.", "Together these used 12 vCPU-minutes."]}}